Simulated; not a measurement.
{"step": "NiCp(NO)* → Ni(NO)* + (Cp)*", "abbreviations": {"Cp": "cyclopentadienyl, C5H5"}, "face": "Ni(111)", "about": "Part of a network of reactions for the thermal atomic layer deposition of Ni on itself. The slab was cut from the crystal at rev-vdW-DF2's lattice (a = 3.497 Å), and is 6.1 Å thick, with its lowest 50% of atoms held. It's a magnet in rev-vdW-DF2, with up to 0.7 μB on an atom, and the learned potentials that proposed its structures take no spin. In rev-vdW-DF2's tests of this slab with Cl, CO and an adatom, a finer k-mesh than the energies' moved an energy of adsorption by up to 0.01 eV (0.8%), a wider cell (where the site was the same) by 0.007 eV (0.4%), and more held layers by 0.01 eV (0.6%), where the percentages are of those energies' mean size. r²SCAN+rVV10 makes the clean slab a stronger magnet than rev-vdW-DF2 does (0.81 μB an atom against 0.65), and can stand apart on it: counted from CH₄ and H₂, it puts a C atom 0.48 eV higher, against at most 0.13 on the pure metals without spin.", "method": "Plane-wave PAW DFT in our DFT code. rev-vdW-DF2 made the structures and vibrations, from starts that learned potentials proposed, and r²SCAN+rVV10, optB88-vdW and RPBE are single points on those structures. optB88-vdW is close kin to rev-vdW-DF2, so their agreement shows little, and RPBE has no dispersion, so it binds large fragments too weakly. A star marks what is adsorbed. Each fragment is alone in its cell on a clean face, where a film that grows is crowded and rough. Energies are electronic, with no zero-point energy unless they say so. The slab is Ni64, with its lowest 32 atoms held, in a cell of 0.85 nm² by 25 Å, with a dipole correction. Its k-mesh is 2×2 shifted for structures and 3×3 shifted for energies, which are extrapolated from a Gaussian smearing of 0.2 eV. Each energy had a search for lower electronic states. rev-vdW-DF2's also tested for a magnet, and the other methods have spin only where it found one. Wavenumbers are with the slab held still, so by the reduced mass the stretch of a bond to one of its atoms is too low, by up to about half where that atom is much the lighter. Reactants and products are each at their lowest found, and apart, from runs that aren't among those timed here. For a metal complex that any cycle doses, a whole silane, H2, O2, O3 and N2O, that is only among the forms in which it lands from the gas. Free molecules and solids were relaxed in rev-vdW-DF2 too, in cells and meshes of their own, and each method has one cutoff for them and the slab. Atoms count as bonded within 1.22 times the sum of their covalent radii plus 0.1 Å, and hollows of different stacking aren't told apart.", "search": "The learned potential PET-MAD began 32 scans, and refined the lowest, which it also tried at 24 other places. Another learned potential climbed from 32 copies of the lowest tops. DFT tried 3 of the lowest paths, and a lower one may exist. Moves between sites and conformers are taken to be faster than the step. One calculator jumped between all these structures, which is the likely cause of any warning on its trajectory's energy.", "known_errors": ["Against 15 barriers of small molecules on Ru, Rh, Ir and NiAl, derived from measurements (three are those of functionals that match molecular beams, one of them RPBE), the mean absolute error was 0.41 eV (46% of the mean size) in rev-vdW-DF2, 0.50 (55%) in r²SCAN+rVV10, 0.35 (39%) in optB88-vdW and 0.16 (18%) in RPBE. On average rev-vdW-DF2 put the 7 from the gas 0.56 eV (77%) too low, the 5 splittings on the surface 0.29 eV (31%) too low and the 3 recombinations 0.28 eV (22%) too high. In rev-vdW-DF2, 29 differences between them of over 0.2 eV (0.87 on average) were 58% off, and 86% had the right sign. So rev-vdW-DF2 missed our pass mark (0.2 eV and 25%, with differences under 50% off and 85% right in sign). RPBE met it. Trends between faces are barely tested. No measured case had a halogen, a precursor or a large ligand, or was on Mo or a silicide.", "In all 26 whole reactions that were checked against tabulated enthalpies (of metal halides, carbonyls and RuO₄), all four methods put the way from the gaseous precursor to the film too far uphill, by a mean 1.6 to 1.9 eV a molecule (47% to 57% of the mean size). Their spread doesn't show this error, and how it's shared among the steps is unknown.", "A random 162 steps were searched again on PET-MAD alone, about three times as hard and from another seed. In rev-vdW-DF2 its top was over 0.1 eV lower (about 14% of a typical barrier) in 24, and that much higher in 11. Only 10 of the lower ones were converged saddles that lead to the products, and those were at most 0.5 eV lower.", "As a test of the program alone, VASP made r²SCAN+rVV10 single points on the same structures for 1099 steps of smaller fragments without spin. Its barriers differed from our DFT code's by a mean 0.004 eV (0.6% of their mean size), and by at most 0.03."], "outcome": "On the lowest proposed path DFT couldn't converge this step's saddle, so the barrier is only an estimate, which may be too high or too low. The top is no stationary point: DFT relaxed it with its reacting coordinates held where PET-MAD's path was highest, and with springs on any other bond within the adsorbate that was about to part. Its distances from the slab were held too, as a first relaxation slid away from that point or was otherwise unsound. ", "reaction_energy_eV": {"rev-vdW-DF2": -0.12, "r²SCAN+rVV10": -0.04, "optB88-vdW": -0.01, "RPBE": 0.45, "range": "0.57 eV, 368% of their mean size (0.11 eV without RPBE)", "signs": "differ, but only by RPBE's"}, "in_rev-vdW-DF2": {"apart": {"NiCp(NO)*": "Ni to 3 Ni; N to 2 Ni; O to 1 Ni", "Ni(NO)*": "Ni to 3 Ni; N to 3 Ni", "(Cp)*": "C to 1 Ni (×5)"}, "at_the_top": {"bonds_to_the_slab_Å": {"Ni1–Ni(s)": [2.25, 2.39, 2.56], "C2–Ni(s)": [2.22, 2.34], "C4–Ni(s)": [1.95], "C6–Ni(s)": [2.05], "C8–Ni(s)": [2.09], "C10–Ni(s)": [1.97], "N12–Ni(s)": [1.84, 1.86, 2.11], "O13–Ni(s)": [2.04]}, "own_bonds_Å": {"C2–C4": 1.46, "C4–C6": 1.46, "C6–C8": 1.44, "C2–C10": 1.46, "C8–C10": 1.47, "Ni1–N12": 1.79, "N12–O13": 1.29}, "bader_charge_e": -0.87, "bader_charges_e": {"Ni1": 0.34, "C2": -0.15, "C4": -0.11, "C6": -0.11, "C8": -0.14, "C10": -0.1, "N12": -0.35, "O13": -0.52}, "work_function_eV": {"clean": 5.33, "with_it": 4.26}, "d_band_centre_of_the_bonded_atoms_when_clean_eV": -1.46, "moment_of_the_cell_μB": {"clean": 41.45, "with_it": 38.87}, "largest_move_of_a_slab_atom_Å": 0.31, "wavenumbers_cm-1": "89i 57 95 116 136 183 188 213 284 293 374 384 424 508 565 581 725 736 751 767 785 867 879 907 944 980 1005 1018 1161 1191 1255 1263 1300 1326 2734 3013 3067 3069 3087", "structure_Å": "Ni1 0.00 0.00 1.84; C2 -2.79 3.70 1.89; H3 -2.86 4.75 2.19; C4 -3.93 2.79 1.99; H5 -4.90 3.10 2.41; C6 -3.42 1.43 2.13; H7 -4.00 0.62 2.56; C8 -1.98 1.52 2.21; H9 -1.42 0.82 2.88; C10 -1.57 2.92 2.06; H11 -0.68 3.32 2.54; N12 -0.17 -1.71 1.33; O13 -0.21 -2.80 2.01; Ni(s) -1.42 -1.19 0.08; Ni(s) -0.15 1.06 -0.14; Ni(s) 1.11 -1.18 0.09; Ni(s) -3.90 3.10 0.06; Ni(s) -1.38 3.15 0.11; Ni(s) -2.62 0.95 0.30; Ni(s) -0.21 -3.40 0.06"}}, "notes_on_the_results": {"doubts": ["Ni(NO)* has a ligand that touches its Ni only by another atom than the usual N, which is 2.47 Å away."]}, "run_times": ["a search for a fragment's poses with the learned potential PET-MAD (77 atoms): 832 s on 16 vCPUs (AMD EPYC).", "a search for a step's saddles with the learned potential PET-MAD (77 atoms): 3,264 s on 16 vCPUs (Intel Xeon).", "rev-vdW-DF2 search for a saddle and its ends in our DFT code, with the learned potential PET-MAD choosing the steps (77 atoms): 12,991 s on 16 vCPUs (AMD EPYC).", "rev-vdW-DF2 relaxation of a slab in our DFT code (64 atoms): 78 s on 16 vCPUs (AMD EPYC).", "rev-vdW-DF2 single point on a slab in our DFT code, with a search for lower electronic states, 3 runs (64 to 77 atoms): 123 to 634 s each on 16 vCPUs (AMD EPYC, Intel Xeon).", "r²SCAN+rVV10 single point on a slab in our DFT code, with a search for lower electronic states, 2 runs (64 to 77 atoms): 859 to 1,652 s each on 16 vCPUs (AMD EPYC, Intel Xeon).", "optB88-vdW single point on a slab in our DFT code, with a search for lower electronic states, 2 runs (64 to 77 atoms): 254 to 463 s each on 16 vCPUs (Intel Xeon).", "RPBE single point on a slab in our DFT code, with a search for lower electronic states, 2 runs (64 to 77 atoms): 187 to 387 s each on 16 vCPUs (Intel Xeon).", "searches for saddles and their ends with a learned potential, and not DFT (77 atoms): 22 s on one shared H100.", "rev-vdW-DF2 relaxation of a held top in our DFT code, with the learned potential PET-MAD choosing the steps (77 atoms): 159 s on 16 vCPUs (AMD EPYC).", "rev-vdW-DF2 force constants of an adsorbate by finite differences in our DFT code, 3 runs (77 atoms): 584 to 1,606 s each on 16 vCPUs (AMD EPYC, Intel Xeon)."]}